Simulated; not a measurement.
{"formula": "Tl2RaO2", "space_group": "R-3m", "property": "relaxed structure and formation energy", "method": {"name": "r²SCAN+rVV10", "program": "our DFT code", "known_error": "On layered crystals in our tests, it missed measured formation enthalpies by 0.08 eV per atom and volumes by 1.9% on average."}, "notes": ["A learned potential took the relaxation's first steps, and DFT finished it. No distortion of lower symmetry was looked for, except any that an order of spins or orbitals brings, so the crystal may be unstable against one.", "The values with spin–orbit coupling rest on a further run, with no atom moved. All the others leave it out. In our tests on six compounds, our DFT code and VASP differed by 0.01 eV per atom on average in the coupling's effect on the formation energy.", "The hull is built from a list of measured and predicted phases of these elements, in the same method. Most of those were relaxed by a learned potential and then loosely by DFT, which in a few left the potential's cell as it was.", "Without spin–orbit coupling, which lowers free atoms of Tl, Pb, Bi and Po, the cohesive energy is too high.", "The formation energy is relative to hcp Tl, bcc Ra and O₂ molecules.", "Our list of phases has no other structure of this formula, so none was compared.", "Nearly all the compounds of Ra from which the hull is built are copies of like elements' compounds, so a missing competing phase is likelier than usual.", "Radium has no stable isotope, so this crystal is radioactive.", "The gap in r²SCAN+rVV10 is typically 20 to 30% too narrow, by our tests.", "With spin–orbit coupling a gap in r²SCAN+rVV10 is usually too narrow, so it needn't be nearer the real one than the gap without."], "values": {"formation_energy_eV_per_atom": -1.437, "energy_above_hull_meV_per_atom": 14, "cohesive_energy_eV_per_atom": 3.85, "band_gap_eV": 1.59, "gap_is_direct": false, "least_direct_gap_eV": 1.75, "density_g_per_cm3": 9.59, "volume_Å3_per_atom": 23.09, "magnetic_order": "none", "formation_energy_with_spin_orbit_eV_per_atom": -1.392, "band_gap_with_spin_orbit_eV": 1.49, "least_direct_gap_with_spin_orbit_eV": 1.65, "dimensions_of_bonding": 2, "is_polar": false, "nearest_neighbours_Å": {"Tl–O": 2.63, "Ra–O": 2.75}, "neighbours": {"Tl": "3 O at 2.63 Å [TlO₃ trigonal pyramid]", "Ra": "6 O at 2.75 Å [RaO₆ octahedron]", "O": "3 Tl at 2.63 Å and 3 Ra at 2.75 Å"}, "shortest_distances_of_other_pairs_Å": {"Tl–Tl": 3.7, "Tl–Ra": 3.79, "Ra–Ra": 3.82}, "lowest_mixture_of_other_formulas": [{"formula": "Tl2O", "space_group": "R-3m", "share_of_atoms": 0.6, "formation_energy_eV_per_atom": -0.68, "structure_is_from": "the Materials Project"}, {"formula": "RaO", "space_group": "P6_3/mmc", "share_of_atoms": 0.4, "formation_energy_eV_per_atom": -2.607, "structure_is_by_analogy": true}], "energy_above_that_mixture_meV_per_atom": 14}, "structure": {"cell": {"a": 3.819, "c": 27.429}, "sites": [["Tl", "6c", 0, 0, 0.2209], ["Ra", "3a", 0, 0, 0], ["O", "6c", 0, 0, 0.3933]], "relaxed_in": "r²SCAN+rVV10", "before_relaxation": {"source": "a guess, made by putting other elements into another crystal's structure, with its cell estimated from like compounds, by learned potentials and a fit to DFT's volumes", "space_group": "R-3m", "cell": {"a": 3.834, "c": 28.784}, "sites": [["Tl", "6c", 0, 0, 0.225], ["Ra", "3a", 0, 0, 0], ["O", "6c", 0, 0, 0.3901]]}}, "notes_on_the_results": {"notes": ["Through its 3 O, Tl shares edges with 3 Ra, and corners with 6 Tl (Tl–O–Tl 93°) and 3 Ra. Through its 6 O, Ra shares edges with 6 Tl and 6 Ra, and corners with 6 Tl.", "The strongest bonds, judged by their lengths, form layers, and the shortest contact between those is Tl–Tl at 3.70 Å.", "The relaxed crystal is itself among the listed phases, one built by analogy with a form of Tl₂BaO₂.", "No moments survive from a start with parallel spins.", "The band gap is indirect, from a point near k = (0, 0.28, 1.1) to Γ. The least direct gap lies at Γ. Here k is in the reciprocal axes of the conventional cell."]}, "run_times": {"relaxation_and_ground_state": ["The learned potential PET-MAD, first guess at the structure, which DFT may not use (5 atoms): 18 s on 4 vCPUs (Intel Xeon).", "Our DFT code, r²SCAN+rVV10 single point, 2 runs (5 atoms): 8 s (64 k-points) and 24 s (100 k-points, spin-polarised) on 4 vCPUs (Intel Xeon).", "Our DFT code, r²SCAN+rVV10 relaxation (5 atoms, 100 k-points, 8 steps): 53 s on 4 vCPUs (Intel Xeon).", "Our DFT code, r²SCAN+rVV10 relaxation (5 atoms, 432 k-points, 6 steps): 21 s on 16 vCPUs (Intel Xeon).", "Our DFT code, r²SCAN+rVV10 single point with band energies, 2 runs (5 atoms, 100 k-points): 10 s (bands at 37 k-points) and 12 s (bands at 81 k-points) on 4 vCPUs (Intel Xeon).", "Our DFT code, r²SCAN+rVV10+SOC single point with band energies (5 atoms, 64 k-points, bands at 9 k-points): 25 s on 4 vCPUs (Intel Xeon).", "Our DFT code, r²SCAN+rVV10+SOC single point with band energies (5 atoms, 64 k-points, with a search for the band edges over many further k-points): 39 s on 16 vCPUs (Intel Xeon).", "Together these used 26 vCPU-minutes."]}}